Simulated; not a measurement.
{"formula": "Ba2Au3Si", "space_group": "Pmm2", "property": "plasma frequency and Fermi velocity", "method": {"name": "r²SCAN", "program": "The DFT code and BoltzTraP2 26.3.1", "known_error": "In our tests on 28 metals, its plasma frequencies missed the measured ones by 13% in the median and were mostly too high, most of all in the magnets Fe and FeSn, at 1.7 and 2.6 times the measured."}, "notes": ["BoltzTraP2 interpolated the bands from 216 irreducible k-points. The sums over the Fermi surface are at 300 K, without spin–orbit coupling. The plasma frequency is Drude's, unscreened. All electrons are taken to have one mean free path λ, which isn't calculated. Correlations that make electrons heavier are left out."], "structure": {"cell": {"a": 4.552, "b": 4.593, "c": 7.999}, "sites": [["Ba", "1a", 0, 0, 0], ["Ba", "1b", 0, 0.5, 0.4917], ["Au", "1c", 0.5, 0, 0.3318], ["Au", "1c", 0.5, 0, 0.6923], ["Au", "1d", 0.5, 0.5, 0.1201], ["Si", "1d", 0.5, 0.5, 0.8063]], "relaxed_in": "r²SCAN", "starting_structure": "a calculated one from the Alexandria database"}, "values": {"plasma_frequency_eV": 3.06, "rms_fermi_velocity_1e5_m_per_s": 4.41, "resistivity_times_mean_free_path_1e-16_ohm_m2": 25.2, "lowest_plasma_frequency_eV": 2.25, "highest_plasma_frequency_eV": 3.95, "resistivity_times_mean_free_path_along_best_axis_1e-16_ohm_m2": 17.5, "resistivity_times_mean_free_path_along_worst_axis_1e-16_ohm_m2": 36.4}, "ground_state": {"method": "r²SCAN", "program": "dft", "energy_above_hull_meV_per_atom": 46, "magnetic_order": "none"}, "notes_on_the_results": {"notes": ["The plasma frequency is 3.95 eV along c, 2.73 along b and 2.25 along a, with a root mean square of 3.06. On their own k-mesh, these sums have 0.51 states per eV and atom at the Fermi level.", "The resistivity times λ is 17.5 × 10⁻¹⁶ Ω m² along c, 29.3 along b and 36.4 along a, with a harmonic mean of 25.2.", "The remaining notes are on the crystal's structure and ground state.", "Another structure of this formula, one from Alexandria in space group Fmmm, lies 7 meV per atom below the crystal."]}, "run_times": {"this_property": ["r²SCAN single point with band energies (6 atoms, 280 k-points, bands at 80 k-points): 23 s on 4 vCPUs (AMD EPYC).", "r²SCAN single point with band energies, 2 runs (6 atoms, 280 k-points): 11 s (bands at 216 k-points) and 15 s (bands at 320 k-points) on 16 vCPUs (AMD EPYC).", "BoltzTraP2, band interpolation and Boltzmann transport, 2 runs (6 atoms, 5 bands): 3 s (80 irreducible k-points) and 4 s (216 irreducible k-points) on 4 vCPUs (Intel Xeon).", "Together these used 8.9 vCPU-minutes."]}}